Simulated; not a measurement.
{"material": "amorphous SiO₂/largely crystalline HfO₂ with an oxide layer of 50% Gd and 50% Nb", "family": "dipole layers between amorphous silica and largely crystalline hafnia", "design": {"dopant": "Nb", "codopant": "Gd", "share": 50}, "added_cations_1e14_per_cm2": {"Gd": 3.63, "Nb": 3.63}, "method": "Learned potentials made this structure. NEP89 quenched the two films, and PET-MAD relaxed them, and then, with every mass set to 25 u, melted the middle of the stack at 5000 K, held it at 3200 K for 4.5 ps, cooled it to 1400 K in 9 ps and then to 100 K, and relaxed it. r²SCAN in VASP at 420 eV (PAW, Γ point, dipole correction) then relaxed it for up to 12 steps, towards 0.12 eV/Å. Atoms tagged 0 stayed where the potentials put them, and those tagged 2 moved as one body. A threshold shift is the vacuum step of a blank, which is the same stack with a layer of HfO₂, less this stack's. The learned potential is poor for open 4f shells, so it melted Y in place of Gd, and only the DFT relaxation tells the two apart. There Gd is trivalent, with its 4f electrons held in the core, so their levels are left out of the gap. Our DFT code has no PAW file of Eu, Gd or Yb with 4f in the core, so VASP calculated these cells. The undoped ones are our DFT code's.", "check_against_measurements": "This method missed its check: for six elements, differences between mean shifts were 0.32 V off, where 0.25 was allowed and predicting no change gives 0.44. That supports a large change's direction, and not its size. The other quantities are unchecked. Measured with Gd alone, in other stacks: about −0.35 V from a cap of unknown dose, though +0.11 V without the gate's silicon overlayer (Caraveo-Frescas et al., Applied Physics Letters, 2012). No measured shift was compared for Nb.", "limits": "There is no silicon channel, gate metal or fixed charge, and the layer was put at the interface by hand. The potentials have no explicit long-range electrostatics. PET-MAD's energies favour large dipoles more than r²SCAN's do, so it probably exaggerates differences between layers. The slab's free faces can set its gap. The melt's height is fixed by an assumed volume for each oxide, which the added thickness mostly repeats.", "note": "This is one small glass. Its step scatters from glass to glass by 0.6 to 1.2 V, depending on the layer, so only the mean of many is a prediction. A state's shares are of its weight inside VASP's PAW spheres, and another division would give other shares.", "zero_of_the_shifts": "The blank only adds HfO₂ to HfO₂, which should shift nothing, yet its vacuum step lies 0.26 ± 0.05 V from that of the stack with no layer, for an unknown cause. So the zero of these shifts is unsure by about that much, and those from the blank were mostly more negative than the measured ones. This layer's mean shift is negative from the blank and positive from the stack with no layer, so the calculation doesn't show which way it moves a threshold.", "threshold_shift_of_all_cells_V": {"mean": -0.213, "standard_error": 0.074, "cells": 127, "mean_from_the_stack_with_no_layer": 0.05}, "r2SCAN": {"vacuum_step_hafnia_less_silica_eV": -2.085, "slab_gap_eV": 3.077, "highest_filled_state_shares": {"O": 0.96, "Si": 0.01, "Hf": 0.01, "Nb": 0.0, "Gd": 0.03}, "lowest_empty_state_shares": {"O": 0.16, "Si": 0.0, "Hf": 0.09, "Nb": 0.72, "Gd": 0.02}, "threshold_shift_V": 0.39, "largest_force_left_eV_per_angstrom": 0.061, "dopants": {"Gd": {"effective_coordination_number": 5.18, "oxygen_bond_angstrom": 2.288, "share_of_its_oxygens_on_Si": 0.41, "share_of_its_oxygens_on_Hf": 0.35}, "Nb": {"effective_coordination_number": 4.57, "oxygen_bond_angstrom": 1.926, "share_of_its_oxygens_on_Si": 0.26, "share_of_its_oxygens_on_Hf": 0.47}}, "Si_O_Si_bridges": 42, "oxygens_on_one_Si": 12, "O_O_bonds": 0}, "structure_from_the_learned_potentials": {"cell_angstrom": [10.5, 10.5, 30.0], "elements": "O O O O O Si Si O O O O O O O Si O O Si O O O Si Si Si Si O O Si O O O Si O Si O O O O O O O Si O O O Si O Si O O Si Si O O Si O Si O O Si Si O O O Si O Si O O Si O Si O O O O Hf Hf O Hf Hf O O O O O O O O Hf O O Hf Hf O Hf O Hf Hf O O O Hf O Hf Hf O Hf O Hf O O O O Hf O Hf Hf O Hf O Hf O Hf O O O O O O O O O O O O O O O Hf Hf Hf O O Nb O O O O O Gd O Gd Gd O O O O O O Gd Nb Nb O O O O Nb", "tags": "000100001100000111100001011101001111100100100110101111101101001110011110211212212211111222212122211111211222112122121222111211122212112221212112111111111111111111111111", "positions_angstrom": [[8.595, 2.858, 5.441], [7.49, 2.323, 7.751], [4.572, 2.184, 8.035], [5.23, 9.084, 12.306], [8.938, 7.068, 8.692], [7.246, 3.088, 6.342], [4.482, 1.883, 6.446], [7.182, 4.684, 6.624], [6.292, 5.579, 14.095], [4.27, 0.389, 9.86], [0.291, 10.341, 8.105], [3.583, 8.041, 5.989], [9.866, 8.601, 6.399], [5.073, 6.066, 6.553], [10.054, 2.414, 6.043], [9.956, 4.587, 11.752], [1.632, 5.636, 12.776], [5.298, 1.544, 9.396], [6.618, 0.626, 9.768], [5.875, 2.416, 5.762], [7.478, 7.368, 6.59], [3.532, 6.531, 6.593], [8.811, 2.454, 8.673], [3.613, 9.236, 12.198], [6.568, 6.095, 7.127], [8.537, 3.614, 9.776], [1.848, 0.54, 10.343], [2.274, 1.367, 11.73], [2.935, 6.519, 8.113], [3.609, 4.836, 9.919], [10.207, 0.818, 5.705], [3.209, 9.513, 6.576], [5.399, 2.86, 10.315], [9.912, 8.787, 11.839], [0.442, 9.457, 12.913], [1.217, 1.73, 12.854], [9.111, 1.162, 9.598], [2.65, 5.409, 5.779], [6.499, 6.269, 8.748], [3.024, 2.741, 11.339], [4.184, 0.282, 6.201], [2.167, 3.931, 6.32], [1.154, 5.71, 10.051], [8.343, 9.506, 8.218], [10.048, 2.59, 7.653], [7.622, 6.903, 9.708], [3.239, 3.759, 15.2], [9.527, 10.202, 9.115], [7.877, 5.888, 10.908], [0.786, 3.398, 5.617], [4.199, 3.764, 10.942], [1.44, 9.066, 14.138], [10.094, 9.328, 10.326], [3.044, 8.783, 10.753], [0.559, 5.791, 11.608], [2.064, 4.099, 7.954], [2.948, 10.0, 9.656], [3.405, 0.353, 12.473], [1.741, 9.798, 5.981], [8.453, 4.41, 11.203], [8.673, 8.107, 7.423], [3.147, 9.31, 8.179], [10.228, 7.207, 11.774], [2.864, 8.546, 13.457], [4.584, 2.881, 15.48], [3.262, 2.797, 5.915], [2.335, 5.307, 9.025], [7.019, 8.278, 10.261], [5.639, 2.995, 14.199], [6.114, 4.227, 13.201], [8.409, 9.327, 12.197], [0.245, 10.005, 6.515], [3.884, 2.711, 24.493], [1.451, 1.879, 17.248], [9.01, 6.402, 16.125], [1.442, 2.71, 24.553], [8.829, 1.008, 20.491], [2.591, 4.46, 24.128], [9.092, 7.96, 22.539], [1.138, 6.943, 19.11], [0.003, 6.209, 23.029], [9.132, 9.715, 24.489], [2.588, 2.993, 19.882], [10.462, 6.169, 20.766], [8.506, 2.777, 16.892], [4.756, 9.743, 20.879], [9.455, 9.838, 16.557], [9.132, 2.714, 24.491], [6.69, 2.712, 24.546], [2.59, 0.96, 24.126], [6.371, 0.962, 22.728], [7.861, 6.253, 20.511], [7.837, 4.462, 24.12], [9.728, 4.713, 16.83], [1.442, 9.708, 24.552], [0.005, 2.712, 23.023], [9.094, 0.968, 22.535], [3.998, 4.412, 20.394], [3.603, 1.105, 20.398], [9.797, 1.153, 18.73], [0.378, 3.964, 15.411], [10.302, 2.637, 20.889], [2.591, 7.959, 24.129], [7.807, 2.834, 20.104], [10.207, 7.918, 16.644], [5.253, 6.212, 23.019], [6.367, 4.462, 22.729], [7.838, 7.961, 24.121], [5.121, 6.215, 20.902], [6.836, 3.179, 18.261], [3.844, 0.962, 22.541], [4.869, 4.518, 12.201], [6.691, 6.212, 24.544], [3.884, 9.714, 24.498], [8.782, 8.188, 20.389], [3.842, 7.966, 22.542], [3.759, 7.788, 20.485], [7.84, 0.962, 24.118], [1.119, 0.961, 22.737], [0.006, 9.71, 23.022], [1.837, 0.629, 19.553], [9.102, 4.549, 20.306], [6.195, 6.354, 17.027], [5.253, 2.712, 23.02], [7.343, 8.243, 18.858], [4.363, 0.436, 18.646], [0.8, 6.031, 17.221], [1.117, 4.462, 22.742], [1.444, 6.209, 24.559], [3.887, 6.212, 24.495], [1.506, 8.452, 17.564], [6.692, 9.713, 24.547], [2.01, 8.42, 20.109], [0.821, 7.772, 14.911], [9.089, 4.468, 22.536], [3.84, 4.466, 22.539], [9.132, 6.211, 24.5], [10.463, 4.034, 18.75], [1.119, 7.956, 22.74], [6.013, 9.745, 19.204], [5.253, 9.713, 23.023], [6.428, 6.386, 19.015], [4.926, 2.594, 20.892], [6.369, 7.963, 22.73], [8.372, 0.83, 16.857], [2.825, 5.953, 19.776], [5.462, 4.497, 19.044], [3.788, 6.581, 15.484], [7.461, 3.822, 12.368], [1.692, 10.278, 15.196], [1.665, 2.14, 14.898], [9.803, 7.763, 18.73], [1.898, 5.646, 14.89], [5.491, 0.155, 14.243], [10.008, 9.769, 20.921], [8.006, 4.864, 18.411], [5.729, 8.671, 15.169], [5.474, 3.076, 16.808], [6.62, 0.756, 12.541], [3.973, 1.341, 15.429], [2.469, 10.323, 17.4], [0.888, 2.264, 18.99], [6.785, 9.934, 11.303], [7.473, 9.969, 20.613], [4.893, 8.017, 18.867], [7.103, 0.869, 18.312], [7.212, 0.643, 15.533], [5.559, 6.847, 15.378]]}, "structure_after_r2SCAN": {"cell_angstrom": [10.5, 10.5, 30.0], "elements": "O O O O O Si Si O O O O O O O Si O O Si O O O Si Si Si Si O O Si O O O Si O Si O O O O O O O Si O O O Si O Si O O Si Si O O Si O Si O O Si Si O O O Si O Si O O Si O Si O O O O Hf Hf O Hf Hf O O O O O O O O Hf O O Hf Hf O Hf O Hf Hf O O O Hf O Hf Hf O Hf O Hf O O O O Hf O Hf Hf O Hf O Hf O Hf O O O O O O O O O O O O O O O Hf Hf Hf O O Nb O O O O O Gd O Gd Gd O O O O O O Gd Nb Nb O O O O Nb", "tags": "000100001100000111100001011101001111100100100110101111101101001110011110211212212211111222212122211111211222112122121222111211122212112221212112111111111111111111111111", "positions_angstrom": [[8.595, 2.858, 5.441], [7.49, 2.323, 7.751], [4.572, 2.184, 8.035], [5.214, 9.086, 12.284], [8.938, 7.068, 8.692], [7.246, 3.088, 6.342], [4.482, 1.883, 6.446], [7.182, 4.684, 6.624], [6.38, 5.479, 14.052], [4.314, 0.361, 9.884], [0.291, 10.341, 8.105], [3.583, 8.041, 5.989], [9.866, 8.601, 6.399], [5.073, 6.066, 6.553], [10.054, 2.414, 6.043], [9.96, 4.585, 11.741], [1.656, 5.636, 12.71], [5.308, 1.544, 9.375], [6.642, 0.634, 9.663], [5.875, 2.416, 5.762], [7.478, 7.368, 6.59], [3.532, 6.531, 6.593], [8.811, 2.454, 8.673], [3.596, 9.223, 12.176], [6.568, 6.095, 7.127], [8.546, 3.626, 9.755], [1.858, 0.551, 10.259], [2.24, 1.359, 11.659], [2.935, 6.519, 8.113], [3.599, 4.846, 9.937], [10.207, 0.818, 5.705], [3.209, 9.513, 6.576], [5.402, 2.858, 10.296], [9.873, 8.772, 11.827], [0.426, 9.434, 12.878], [1.141, 1.723, 12.736], [9.12, 1.165, 9.604], [2.65, 5.409, 5.779], [6.499, 6.269, 8.748], [3.032, 2.72, 11.318], [4.184, 0.282, 6.201], [2.167, 3.931, 6.32], [1.131, 5.715, 10.02], [8.343, 9.506, 8.218], [10.048, 2.59, 7.653], [7.63, 6.878, 9.706], [3.273, 3.692, 15.168], [9.527, 10.202, 9.115], [7.861, 5.866, 10.916], [0.786, 3.398, 5.617], [4.2, 3.754, 10.929], [1.427, 9.024, 14.083], [10.073, 9.319, 10.322], [3.025, 8.778, 10.732], [0.551, 5.793, 11.573], [2.064, 4.099, 7.954], [2.968, 9.997, 9.638], [3.336, 0.335, 12.444], [1.741, 9.798, 5.981], [8.46, 4.39, 11.191], [8.673, 8.107, 7.423], [3.147, 9.31, 8.179], [10.205, 7.193, 11.763], [2.863, 8.515, 13.429], [4.604, 2.803, 15.447], [3.262, 2.797, 5.915], [2.335, 5.307, 9.025], [7.023, 8.263, 10.226], [5.648, 2.901, 14.154], [6.14, 4.137, 13.164], [8.374, 9.3, 12.204], [0.245, 10.005, 6.515], [3.906, 2.621, 24.367], [1.452, 1.81, 17.15], [9.027, 6.334, 16.061], [1.465, 2.62, 24.428], [8.856, 0.91, 20.381], [2.614, 4.37, 24.002], [9.114, 7.869, 22.413], [1.199, 6.86, 18.997], [0.026, 6.119, 22.903], [9.155, 9.625, 24.363], [2.664, 2.92, 19.768], [10.506, 6.069, 20.667], [8.57, 2.752, 16.83], [4.81, 9.653, 20.77], [9.545, 9.743, 16.474], [9.154, 2.624, 24.366], [6.713, 2.622, 24.42], [2.613, 0.87, 24.001], [6.394, 0.872, 22.602], [7.908, 6.168, 20.433], [7.86, 4.371, 23.994], [9.747, 4.644, 16.743], [1.465, 9.618, 24.426], [0.028, 2.621, 22.897], [9.117, 0.878, 22.41], [4.049, 4.333, 20.281], [3.678, 1.022, 20.287], [9.836, 1.05, 18.642], [0.393, 3.91, 15.334], [10.34, 2.541, 20.789], [2.614, 7.868, 24.003], [7.868, 2.745, 19.998], [10.231, 7.828, 16.577], [5.276, 6.122, 22.893], [6.39, 4.372, 22.603], [7.861, 7.871, 23.995], [5.153, 6.134, 20.798], [6.898, 3.106, 18.182], [3.866, 0.872, 22.416], [4.876, 4.472, 12.205], [6.714, 6.122, 24.419], [3.907, 9.624, 24.373], [8.826, 8.098, 20.286], [3.865, 7.876, 22.416], [3.804, 7.703, 20.365], [7.863, 0.872, 23.993], [1.142, 0.871, 22.612], [0.029, 9.619, 22.896], [1.917, 0.55, 19.471], [9.138, 4.484, 20.202], [6.238, 6.232, 16.975], [5.276, 2.621, 22.894], [7.393, 8.137, 18.788], [4.449, 0.36, 18.562], [0.818, 5.956, 17.129], [1.14, 4.372, 22.616], [1.467, 6.119, 24.434], [3.91, 6.122, 24.37], [1.549, 8.344, 17.474], [6.715, 9.622, 24.421], [2.06, 8.329, 20.002], [0.821, 7.723, 14.849], [9.111, 4.378, 22.411], [3.863, 4.376, 22.413], [9.155, 6.121, 24.374], [10.494, 3.979, 18.663], [1.142, 7.866, 22.614], [6.071, 9.651, 19.101], [5.276, 9.623, 22.897], [6.476, 6.297, 18.942], [4.972, 2.518, 20.796], [6.392, 7.873, 22.604], [8.48, 0.774, 16.764], [2.888, 5.876, 19.643], [5.534, 4.408, 18.979], [3.861, 6.552, 15.393], [7.48, 3.741, 12.329], [1.685, 10.238, 15.129], [1.661, 2.089, 14.789], [9.86, 7.675, 18.656], [1.943, 5.607, 14.831], [5.54, 0.117, 14.194], [10.04, 9.68, 20.812], [8.044, 4.799, 18.343], [5.854, 8.632, 15.147], [5.52, 2.998, 16.757], [6.608, 0.798, 12.453], [3.994, 1.264, 15.424], [2.529, 10.244, 17.301], [0.937, 2.201, 18.917], [6.76, 9.938, 11.223], [7.514, 9.886, 20.506], [4.949, 7.94, 18.766], [7.161, 0.778, 18.208], [7.342, 0.615, 15.392], [5.655, 6.784, 15.308]]}, "run_times": ["melt and quench of 2 cells with the learned potential PET-MAD, 64 runs (168 atoms): 2,176 to 6,065 s each on 4 vCPUs (AMD EPYC, Intel Xeon).", "r²SCAN relaxation in VASP, 128 runs (168 atoms): 936 to 8,833 s each on 16 vCPUs (AMD EPYC, Intel Xeon).", "HSE06 single point in VASP, 4 runs (168 atoms): 1,689 to 2,091 s each on 16 vCPUs (AMD EPYC)."]}